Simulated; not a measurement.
{"formula": "Nb3MoSe8", "space_group": "Pm", "property": "electric field gradients and quadrupole couplings", "method": {"name": "r²SCAN+rVV10", "program": "dft", "known_error": "In our tests on 74 crystals, none a known magnet or with a U, 83 quadrupole couplings lay typically 10% from the measured ones, but small ones can be far off, and in four salts with nearly degenerate d orbitals Fe's Mössbauer splittings were mostly 1.6 to 3 times too large."}, "notes": ["The gradients are for atoms at rest. Vzz is the tensor's principal value of largest size. A coupling is the size of eQVzz/h, for the isotope's tabulated quadrupole moment Q (Stone, IAEA, INDC(NDS)-0833, 2021). A site's number counts its element's sites in the structure's order.", "The gradients are those of the magnetic state, whose order, uneven filling of the orbitals or slight distortion can give a site a gradient or an asymmetry that the structure's symmetry forbids. Where it makes a site's atoms differ, the largest is given. An NQR line leaves out the hyperfine field of that order, which would split it.", "The remaining notes are on the crystal's structure and ground state.", "r²SCAN+rVV10 can give a metal moments that are too large, or that the real one lacks, and can choose the wrong order."], "caution": "The crystal's structure or ground state is in some doubt; see the notes after the results.", "structure": {"cell": {"a": 5.939, "b": 3.428, "c": 13.037, "beta": 98.75}, "sites": [["Nb", "1a", 0, 0, 0], ["Nb", "1a", 0.4928, 0, 0.4997], ["Nb", "1b", 0.5029, 0.5, -0.0001], ["Mo", "1b", 0.0108, 0.5, 0.4995], ["Se", "1a", 0.2908, 0, 0.87], ["Se", "1a", 0.3776, 0, 0.1296], ["Se", "1a", 0.7967, 0, 0.3744], ["Se", "1a", 0.8803, 0, 0.6245], ["Se", "1b", 0.2878, 0.5, 0.3688], ["Se", "1b", 0.3746, 0.5, 0.63], ["Se", "1b", 0.7903, 0.5, 0.8685], ["Se", "1b", 0.8775, 0.5, 0.1309]], "relaxed_in": "r²SCAN+rVV10", "starting_structure": "a calculated one from the Materials Project"}, "values": {"sites": {"Nb1": {"Vzz_1e21_V_per_m2": -7.65, "asymmetry": 0.04, "Vzz_axis": "at 49° to its shortest bond (to Se)", "isotope": "93Nb", "quadrupole_coupling_size_MHz": 59.2, "highest_NQR_line_MHz": 9.87}, "Nb2": {"Vzz_1e21_V_per_m2": -7.83, "asymmetry": 0.27, "Vzz_axis": "at 49° to its shortest bond (to Se)", "isotope": "93Nb", "quadrupole_coupling_size_MHz": 60.6, "highest_NQR_line_MHz": 10.0}, "Nb3": {"Vzz_1e21_V_per_m2": -7.46, "asymmetry": 0.15, "Vzz_axis": "at 49° to its shortest bond (to Se)", "isotope": "93Nb", "quadrupole_coupling_size_MHz": 57.7, "highest_NQR_line_MHz": 9.6}, "Mo": {"Vzz_1e21_V_per_m2": -7.24, "asymmetry": 0.28, "isotope": "95Mo", "quadrupole_coupling_size_MHz": 3.85, "highest_NQR_line_MHz": 1.14}, "Se1": {"Vzz_1e21_V_per_m2": -5.19, "asymmetry": 0.1}, "Se2": {"Vzz_1e21_V_per_m2": -5.52, "asymmetry": 0.08}, "Se3": {"Vzz_1e21_V_per_m2": -11.9, "asymmetry": 0.52}, "Se4": {"Vzz_1e21_V_per_m2": -12.3, "asymmetry": 0.52}, "Se5": {"Vzz_1e21_V_per_m2": 7.71, "asymmetry": 0.62}, "Se6": {"Vzz_1e21_V_per_m2": 7.79, "asymmetry": 0.66}, "Se7": {"Vzz_1e21_V_per_m2": -5.86, "asymmetry": 0.02}, "Se8": {"Vzz_1e21_V_per_m2": -5.94, "asymmetry": 0.02}}}, "ground_state": {"method": "r²SCAN+rVV10", "program": "dft", "energy_above_hull_meV_per_atom": 12, "magnetic_order": "antiferromagnetic"}, "notes_on_the_results": {"notes": ["By Löwdin's projections, Nb1's d orbitals hold 4.10 electrons, and dxy + dx²−y² − (dxz + dyz)/2 − dz² is −0.04, with z along the axis of Vzz; Nb2's d orbitals hold 4.13 electrons, and dxy + dx²−y² − (dxz + dyz)/2 − dz² is −0.04, with z along the axis of Vzz; Nb3's d orbitals hold 4.09 electrons, and dxy + dx²−y² − (dxz + dyz)/2 − dz² is −0.03, with z along the axis of Vzz. These counts move charge from anions to cations, so they compare only between sites with like neighbours, and to about 0.03 electron. A positive imbalance makes Vzz more positive, but uneven p orbitals, which aren't counted, often outweigh it.", "At Mo, Se1, Se2, Se3, Se4, Se5, Se6, Se7 and Se8, a coarser mesh of k-points may change the gradient by up to a quarter, or by 0.04 × 10²¹ V/m² where it is small.", "The remaining notes are on the crystal's structure and ground state.", "The ground state's bands, in r²SCAN+rVV10, touch or overlap only slightly, and that functional can close a real gap."]}, "run_times": {"this_property": ["r²SCAN+rVV10 single point with electric field gradients, 2 runs (24 atoms, spin-polarised): 4.9 min (180 k-points) and 12 min (390 k-points) on 16 vCPUs.", "r²SCAN+rVV10 single point (24 atoms, 192 k-points, spin-polarised): 5.0 min on 16 vCPUs (AMD EPYC).", "Together these used 5.8 vCPU-hours."]}}